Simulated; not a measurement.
{"film": "amorphous In–Ga oxide (In:Ga = 1:2)", "defect": "an added water molecule", "series": "Water molecules in amorphous In–Ga oxide (In:Ga = 1:2), from site to site", "method": "Plane-wave PAW DFT in our DFT code, at the one k-point (¼, ¼, ¼) and at the film's own fixed lattice. r²SCAN found the structures, with the middle of a smooth cutoff at 330 eV in the searches and then at 540 eV. HSE06, DD-PBE0 and HISS are single points at those structures, at 510 eV. DD-PBE0 has 1/ε∞ = 0.284 of exact exchange, by the film's calculated ε∞, and HISS is a double range-separated hybrid. An even number of electrons was relaxed without spin, and then tested for a lower magnetic state in r²SCAN, but not in the hybrids. \"HSE06, relaxed\" is no single point, but has each structure converged again in HSE06. At each charge DFT relaxed starting structures about the site. Where a first round of those gave a form of the wanted sort, with an even number of electrons, a learned potential proposed more. The lowest form of that sort was taken, which needn't be the lowest in the cell. Where hops were searched, it then settled, step by step, into any lower minimum that it reaches with its charge kept, either over less than 0.2 eV or, if that minimum is no hop away, by a way no higher than its lowest hop. The film wasn't annealed about it. Only the neutral molecule was searched, whole or split into two hydroxyls. For those, each H in turn was also tried on every O within 6 Å of the chosen one, so they needn't be neighbours. The first starts lay within about 3.5 Å of the chosen O, and were followed wherever they relaxed to. No dispersion correction was added, which would lower a molecule's energy in the film. Its turning and rattling are treated as harmonic vibrations, which is crude in a wide void. A formation energy counts from the free molecule at rest. The edges are from a 2×2×2 mesh through Γ. Electrons that spread over more than a quarter of the atoms are the band's, and give no value. Atoms' charges and spins, lengths and harmonic wavenumbers are r²SCAN's, the last with all but the defect's own atoms held. A free energy adds the ideal gases, those atoms' modes and an O₂'s spin states, less the chosen O's three modes for each O of the film that those atoms include or replace, and no other change in the film's vibrations or edges. To see whether the glass itself had relaxed, each of r²SCAN's forms was undone and relaxed, which can miss a gain. A form one hop away wasn't, and may include one. It's the end of a hop that was recorded, and others may end lower. In, Ga and Zn count as bonded to O, F or N within 2.65, 2.35 and 2.5 Å, and to Cl within 0.35 more. Two anions are bonded within 2.1 Å, or 2.3 with Cl. A metal's count of O leaves out an added O₂. Its bond to O is broken or made if it passes that length by 0.15 Å on both sides. Coordinates are in Å from the middle of the defect's anions, or from the O that has most of a lone hole, as are a form's distances to the chosen site and to other forms. The film's change leaves out any atom that is added or taken out, with its bonds.", "film's_making": "The film is modelled by 8 cubic, periodic and stoichiometric cells of 180 atoms, with no surface and no hydrogen of their own. A learned potential cooled each from a melt, at 10 K/ps from 1,900 to 700 K, at no pressure. r²SCAN relaxed the cells to zero pressure, though a cube keeps a shear stress of about 1 GPa, and aged them: it put a vacancy (neutral, and +2) or a proton at each O, or a hydride beside each metal atom, relaxed, undid that and relaxed again, and kept any form that was over 0.04 eV lower with no O–O or metal–metal bond. A wider search can still find lower ones. A sputtered or ALD film isn't made so, and its structure may differ.", "known_errors": "At 30 sites of ten such defects in three compositions, r²SCAN's search was repeated with up to twice the starts and other random shakes. Of their 55 forms, 51 kept their energy within 0.05 eV. The other four differed by 0.3 to 0.5 eV (20 to 35% of r²SCAN's mean gap), two each way, so a search can miss a lower form. In cells four times as large, relaxed again in r²SCAN at the lower cutoff and with no new search, 55 formation energies moved by 0.13 eV, and 39 levels by 0.12 (root mean squares; both about 9% of that gap). Those of charged added O, of two holes and of two trapped electrons moved by up to 0.5. At the same structures, 16 r²SCAN levels differed in VASP by 0.04 eV, and 47 formation energies by 0.08 (root mean squares; 3 and 6% of that gap).", "lab_check": "No energy or level of this defect in an amorphous film was compared with a measurement, so those and their trends with composition are unchecked. In crystals, the enthalpies of making Zn(OH)₂, GaOOH and In(OH)₃ from their metals' oxides and water vapour were compared with measured ones, at 298 K and with r²SCAN's harmonic modes. HSE06's were 20% off (0.14 eV for each H₂O; a root mean square), within our bar of 0.2 eV, DD-PBE0's 19%, HISS's 18% and r²SCAN's 6%. HSE06's changes between metals were off by 97% of the measured changes (0.2 eV), which misses our bar of 50%, mostly as it binds GaOOH's water too weakly. The other hybrids' were about as far off, and r²SCAN's by 25%.", "cell": {"atoms": "In24 Ga48 O108", "side_Å": 13.02, "film's_density_g/cm³": 5.82}, "site": "cell 1, site 105, an O that was chosen beside its cell's widest void", "cell's_gap_eV": {"r²SCAN": 1.71, "HSE06": 2.76, "DD-PBE0": 3.79, "HISS": 3.72, "HSE06, relaxed": 2.85}, "charges": [{"charge": "0", "starting_structures": "194", "it_is": "two hydroxyls", "its_anions": [{"atom": "O", "its_metals_(and_how_many_O_each_has)": "Ga at 1.92 Å (5 O), Ga at 2.12 Å (5 O), In at 2.48 Å (6 O)", "Bader_charge_e": -1.31}, {"atom": "O", "its_metals_(and_how_many_O_each_has)": "Ga at 1.98 Å (6 O), Ga at 1.98 Å (5 O)", "Bader_charge_e": -1.27}], "hydrogen": [{"nearest_O_Å": 0.966, "next_O_Å": 2.23, "between_those_O_Å": 3.0, "nearest_O's_metals": "Ga at 1.98 Å (6 O), Ga at 1.98 Å (5 O)", "other_H_Å": 7.045, "Bader_charge_e": 0.58}, {"nearest_O_Å": 1.01, "next_O_Å": 1.58, "between_those_O_Å": 2.57, "nearest_O's_metals": "Ga at 1.92 Å (5 O), Ga at 2.12 Å (5 O), In at 2.48 Å (6 O)", "other_H_Å": 7.045, "Bader_charge_e": 0.62}], "from_the_chosen_site_Å": 1.83, "film's_change": {"furthest_move": "O by 1.16 Å", "move_over_0.5_Å": "2 O", "bonds_broken": "1 Ga–O", "bonds_made": "1 Ga–O"}, "its_own_atoms'_wavenumbers_cm⁻¹": [3732, 2824, 1223, 1008, 788, 686, 455, 440, 405, 371, 339, 273], "formation_energy_eV": {"r²SCAN": -1.31, "HSE06": -0.91, "DD-PBE0": -0.94, "HISS": -0.97, "HSE06, relaxed": -0.92}, "to_add_for_a_free_energy_eV": {"against": "0.01 bar of H₂O", "100 °C": 0.85}, "lowest_form_of_the_other_sort": {"it_is": "a whole molecule", "its_anions": [{"atom": "O", "its_metals_(and_how_many_O_each_has)": "Ga at 2.13 Å (6 O)", "Bader_charge_e": -1.26}], "hydrogen": [{"nearest_O_Å": 1.039, "next_O_Å": 1.5, "between_those_O_Å": 2.53, "nearest_O's_metals": "Ga at 2.13 Å (6 O)", "other_H_Å": 1.564, "Bader_charge_e": 0.64}, {"nearest_O_Å": 0.971, "next_O_Å": 2.12, "between_those_O_Å": 3.0, "nearest_O's_metals": "Ga at 2.13 Å (6 O)", "other_H_Å": 1.564, "Bader_charge_e": 0.6}], "from_the_chosen_site_Å": 2.67, "film's_change": {"furthest_move": "O by 1.10 Å", "move_over_0.5_Å": "2 O", "bonds_broken": "1 In–O and 1 Ga–O", "bonds_made": "1 Ga–O"}, "atoms_within_3.5_Å_xyz": "O 0.00 0.00 0.00; H 0.05 0.75 0.61; H 0.86 0.12 -0.57; Ga 0.51 -1.75 1.10; Ga -2.16 -0.94 0.13; O 2.25 0.33 -1.10; O 2.10 -0.71 1.60; O -1.03 -2.59 0.04; O -0.80 -1.29 2.35; O -2.49 0.64 1.12; O 1.58 -2.36 -0.38; O -1.12 2.13 -1.60; O -2.47 -0.38 -1.62; O 0.17 2.84 0.96; In -1.87 2.48 0.39; Ga -1.42 0.63 -2.89; Ga 3.13 -1.25 -0.03", "its_own_atoms'_wavenumbers_cm⁻¹": [3643, 2391, 1649, 1095, 762, 634, 352, 320, 235], "formation_energy_eV": {"r²SCAN": -0.17, "HSE06": 0.24, "DD-PBE0": 0.23, "HISS": 0.26, "HSE06, relaxed": 0.22}, "to_add_for_a_free_energy_eV": {"against": "0.01 bar of H₂O", "100 °C": 0.84}}}], "two_hydroxyls_over_the_whole_molecule_eV": {"r²SCAN": -1.14, "HSE06": -1.15, "DD-PBE0": -1.17, "HISS": -1.23, "HSE06, relaxed": -1.14}, "note_on_the_runs": "A run of rough relaxations has up to four, with the time of all and the steps of the longest.", "run_times": ["rough r²SCAN relaxations of a search, in our DFT code, 53 runs (180 to 183 atoms): 122 to 3,304 s each on 4 vCPUs (AMD EPYC, Intel Xeon).", "relaxations with a learned potential, and not DFT (183 atoms): 6 s on one shared H100.", "r²SCAN relaxation and single point, in our DFT code, 2 runs (183 atoms): 292 to 295 s each on 8 vCPUs (Intel Xeon).", "single points in HSE06, DD-PBE0, HISS, with the search for lower states, in our DFT code, 2 runs (183 atoms): 42 to 52 s each on one H100.", "HSE06 relaxation and single point, in our DFT code, 2 runs (183 atoms): 25 to 28 s each on one H100.", "r²SCAN force constants by finite differences, in our DFT code, 3 runs (180 to 183 atoms): 773 to 1,339 s each on 8 vCPUs (AMD EPYC, Intel Xeon).", "the molecule H₂O in each method, with its modes, in our DFT code (3 atoms): 233 s on 8 vCPUs (AMD EPYC).", "rough r²SCAN relaxations of a search, in our DFT code (180 atoms): 9 s on one H200.", "r²SCAN relaxation and single point, in our DFT code (180 atoms): 16 s on one H200.", "single points in HSE06, DD-PBE0, HISS, with the search for lower states, in our DFT code (180 atoms): 53 s on one H200.", "HSE06 relaxation and single point, in our DFT code (180 atoms): 28 s on one H200.", "single points in r²SCAN, HSE06, DD-PBE0, HISS, with the search for lower states, in our DFT code (180 atoms): 131 s on one H200.", "single points in HSE06, with the search for lower states, in our DFT code (180 atoms): 37 s on one H200."]}